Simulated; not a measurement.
{"formula": "K3TmBi2S6", "space_group": "C2/m", "property": "Bader charges", "method": {"name": "r²SCAN+rVV10, with Bader's analysis of the density", "program": "our DFT code", "known_error": "In our tests on ten compounds of lanthanides with 4f in the core, our DFT code's charge on the lanthanide was 0.03 to 0.08 e higher than VASP's, and no other element's differed by more."}, "notes": ["A Bader charge is not an oxidation state: in a salt it's usually smaller, and in an alloy it also counts how the atoms share the space.", "Our own script averages the atoms' charges, and gives any maximum of the density on a bond between two like atoms of a non-metal or metalloid to those atoms.", "The values leave out spin–orbit coupling.", "The remaining notes are on the crystal's structure and ground state.", "Tm is calculated as trivalent, with its 4f electrons held in the core, so their moment and levels are left out. Its PAW file is pslibrary's, regenerated with an added f projector that was set by agreement with VASP.", "Tm's empty 4f level may really lie below the conduction band, and narrow the gap.", "Without spin–orbit coupling, the gap in r²SCAN+rVV10 of a compound of Pb, Bi or Po can be far wider than the real one, as it is in PbTe and Bi₂Te₃.", "With spin–orbit coupling a gap in r²SCAN+rVV10 is usually too narrow, so it needn't be nearer the real one than the gap without.", "The ground state's values with spin–orbit coupling are our DFT code's without it, plus the changes that VASP finds in r²SCAN, since our DFT code can't add it with our PAW files that hold 4f electrons in the core."], "caution": "The crystal's structure or ground state is in some doubt; see the notes after the results.", "values": {"mean_charges_e": {"K": 0.8, "Tm": 1.98, "Bi": 1.39, "S": -1.2}, "mean_basin_volumes_Å3": {"K": 20.7, "Tm": 14.7, "Bi": 21.9, "S": 32.0}}, "structure": {"cell": {"a": 7.048, "b": 12.204, "c": 7.647, "beta": 107.9}, "sites": [["K", "2a", 0, 0, 0], ["K", "4g", 0, 0.3296, 0], ["Tm", "2d", 0, 0.5, 0.5], ["Bi", "4h", 0, 0.1662, 0.5], ["S", "4i", 0.2482, 0, 0.7095], ["S", "8j", 0.2303, 0.3391, 0.7084]], "relaxed_in": "r²SCAN+rVV10", "starting_structure": "a calculated one from the Alexandria database"}, "ground_state": {"method": "r²SCAN+rVV10", "program": "our DFT code", "energy_above_hull_meV_per_atom": 0, "magnetic_order_without_4f_moments": "none"}, "notes_on_the_results": {"notes": ["The remaining notes are on the crystal's structure and ground state.", "The ground state's band edges weren't searched for again with spin–orbit coupling, so its gap with that may be too wide."]}, "run_times": {"this_property": ["Our DFT code, r²SCAN+rVV10 single point with Bader charges (12 atoms, 135 k-points): 14 s on 16 vCPUs (Intel Xeon)."]}}